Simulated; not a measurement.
{"formula": "Ca4AsBr5", "space_group": "C2/m", "property": "effective masses", "method": {"name": "r²SCAN+rVV10 without spin–orbit coupling or phonons, as the bare bands' conductivity masses, averaged over each edge's carriers at 300 K", "program": "The DFT code and BoltzTraP2 26.3.1", "known_error": "In our tests against HSE06 with spin–orbit coupling, r²SCAN's mean masses were 8% off for the electrons of 12 semiconductors and 13% off for the holes of nine, which were mostly too light."}, "notes": ["A carrier's mass is the harmonic mean over directions.", "The distance to the next band is the least at one k-point, among the states within 0.1 eV of the edge.", "Coordinates of k are in the reciprocal axes of the conventional cell.", "The remaining notes are on the crystal's structure and ground state.", "The gap of a halide in r²SCAN+rVV10 is typically 25 to 35% too narrow, by our tests."], "structure": {"cell": {"a": 18.193, "b": 4.222, "c": 8.247, "beta": 105.53}, "sites": [["Ca", "4i", 0.1636, 0, 0.1048], ["Ca", "4i", 0.497, 0, 0.7597], ["As", "2a", 0, 0, 0], ["Br", "2c", 0, 0, 0.5], ["Br", "4i", 0.3311, 0, 0.1484], ["Br", "4i", 0.3301, 0, 0.655]], "relaxed_in": "r²SCAN+rVV10", "starting_structure": "a calculated one from the Alexandria database"}, "values": {"electron_mass_mₑ": 0.54, "electron_masses_by_direction_mₑ": {"along b": 0.33, "along c": 0.42, "normal to the bc plane": 5.2}, "electron_density_of_states_mass_mₑ": 0.84, "effective_density_of_conduction_states_at_300_K_per_cm3": 1.9e+19, "conduction_bottom_at": "zone-boundary point k = (1, 0, 0)", "distance_to_the_next_conduction_band_eV": 0.75, "hole_mass_mₑ": 0.95, "hole_masses_by_direction_mₑ": {"along b": 0.34, "at 4° from c": 5.5, "at 4° from the normal to the bc plane": 24}, "hole_density_of_states_mass_mₑ": 2.2, "effective_density_of_valence_states_at_300_K_per_cm3": 8e+19, "valence_top_at": "Γ", "distance_to_the_next_valence_band_eV": 0.47}, "ground_state": {"method": "r²SCAN+rVV10", "program": "dft", "energy_above_hull_meV_per_atom": 2, "magnetic_order": "none"}, "run_times": {"this_property": ["r²SCAN+rVV10 single point with band energies, 5 runs (10 atoms, 36 k-points): from 6 s (bands at 58 k-points) to 19 s (bands at 258 k-points) on 16 vCPUs, summing to 56 s.", "BoltzTraP2, band interpolation and Boltzmann transport (10 atoms, 3 bands, 567 irreducible k-points): 6 s on 4 vCPUs (AMD EPYC).", "Together these used 15 vCPU-minutes."]}}